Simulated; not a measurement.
{"property": "energy of a planar fault in a random alloy", "host": "GaN", "host_structure": "wurtzite", "alloy": "Ga(1−x)Sc(x)N at x = 0.083", "fault": "I2 stacking fault on (0 0 0 1)", "series": ["The I2 stacking fault on (0 0 0 1) in wurtzite Ga(1−x)Sc(x)N", "The I2 stacking fault on (0 0 0 1) in wurtzite GaN with a guest on a twelfth of the sites of Ga"], "definition": "The energy is the excess over the same cell before it slips, for each unit of area. It's the mean over six planes, each slipped in turn in its three directions, with no atoms changing places, and so with no segregation. The alloy is taken as random, in the host's structure, and needn't be stable so.", "method": "r²SCAN, with plane waves and PAW, in a leaning periodic cell of 144 atoms with no vacuum, and one fault in its 16 Å. The cell is a special quasirandom one of our own making, with as many guests in each plane, annealed so that their pairs, and the changes in those on slipping, are near a random alloy's. Its volume and c/a and atoms were relaxed. After each slip the atoms and the cell's height relaxed again. The plane waves faded out smoothly about a cutoff of 510 eV, with Gaussian smearing of 0.02 eV, and energies are taken to zero width. It was relaxed on 2×2×1 k-points, and its energy is on 3×3×2. The DFT code's search for lower electronic states ran on each final structure, and included magnetic ones. HSE06 and PBEsol repeated every slip as single points on r²SCAN's structures, at 480 and 480 eV. The structures were scaled by 1.000 for PBEsol, which brings the pure host to that functional's own volume. HSE06 took the coarser mesh, and its energies add r²SCAN's change from that to the finer one. There is no spin–orbit coupling, and no vibration or temperature. r²SCAN took 3 such cells, from different seeds, and the energy is their mean. The other methods took the first alone, and add r²SCAN's change from that to the mean. The details below are the first's.", "known_errors": "The changes from the pure host missed their check against six measured alloys, of Cu, Ag, Ni and Ge. All fell, as measured, but five fell too far, and the median error was 91% (19 mJ/m²). In Cu that can take the energy below zero, where the measured ones stay positive. The one semiconductor was GeSi, whose measured change is within its own error. Real alloys needn't be random. Denser k-meshes moved three metallic alloys' energies by about 2 mJ/m² or less, which is up to a third of a small one. Six pure metals in this short cell were within 3 mJ/m² of their own records, which is 16% for Ag. Dilute cells from different seeds can be alike, and then understate the error.", "fault_energy_mJ_per_m2": {"r2SCAN": 91.2, "HSE06": 110, "PBEsol": 80.1}, "agreement": "The methods agree on the sign. They span 29.9, or 32% of their mean size.", "by_cell_r2SCAN_mJ_per_m2": [92.4, 90.6, 90.7], "by_slip_mJ_per_m2": {"r2SCAN": [90.4, 98.0, 89.9, 95.6, 92.0, 90.7, 91.5, 102, 92.4, 90.7, 90.1, 92.2, 90.7, 92.2, 93.5, 89.0, 91.7, 90.7], "HSE06": [109, 116, 108, 114, 111, 109, 110, 119, 111, 109, 109, 111, 109, 110, 111, 107, 110, 109], "PBEsol": [79.7, 88.1, 79.2, 84.3, 79.1, 80.1, 80.4, 90.9, 81.2, 79.7, 79.0, 78.8, 79.6, 80.8, 82.0, 78.5, 80.9, 80.0]}, "standard_deviation_of_single_slips_r2SCAN_mJ_per_m2": 3.1, "at_the_fault_r2SCAN": {"on_the_coarser_mesh_mJ_per_m2": 97.3, "expansion_along_the_normal_ang": 0.028, "bonds_across_a_plane": {"Ga–N": {"count": 33.0, "mean_ang": 1.954}, "N–Sc": {"count": 3.0, "mean_ang": 2.066}}}, "before_the_slip_r2SCAN": {"a_ang": 3.213, "c_ang": 5.198, "a_over_the_host's": 1.0091, "bonds_in_the_cell": {"Ga–N": {"count": 264.0, "mean_ang": 1.952}, "N–Sc": {"count": 24.0, "mean_ang": 2.068}}, "mean_bader_charges_e": {"Ga": 1.66, "Sc": 1.9, "N": -1.68}, "cell_ang": [[9.638, -5.564, 0.0], [0.0, 11.129, 0.0], [0.0, 0.0, 15.593]], "atoms_ang": ["Ga 1.619 0.947 0.325", "Ga 3.215 3.716 0.317", "Ga 4.793 0.909 0.334", "Ga 6.394 3.765 0.301", "Ga 8.057 0.872 0.302", "Sc 0.002 9.289 0.291", "Ga 1.628 6.458 0.327", "Ga 3.236 -1.853 0.314", "Ga 4.817 6.504 0.325", "Ga 6.429 -1.858 0.321", "Ga 8.009 -4.600 0.317", "Ga 0.005 3.701 0.322", "N 1.575 0.916 2.287", "N 3.217 3.721 2.278", "N 4.719 0.868 2.299", "N 6.425 3.851 2.244", "N 8.147 0.853 2.244", "N -0.002 9.275 2.375", "N 1.636 6.476 2.285", "N 3.185 -1.877 2.278", "N 4.815 6.518 2.284", "N 6.436 -1.858 2.276", "N 8.034 -4.607 2.274", "N 0.021 3.694 2.282", "Ga 3.157 1.870 2.903", "Ga 4.806 4.674 2.919", "Sc 6.460 1.875 2.829", "Ga 8.034 4.687 2.933", "Ga 0.041 7.396 2.925", "Ga 1.610 -0.926 2.958", "Ga 3.212 7.412 2.920", "Ga 4.800 -0.985 2.898", "Ga 6.426 -3.707 2.918", "Ga 8.056 -0.956 2.918", "Ga -0.009 1.858 2.916", "Ga 1.611 4.634 2.926", "N 3.113 1.926 4.847", "N 4.814 4.634 4.884", "N 6.520 1.905 4.896", "N 8.033 4.664 4.887", "N 0.020 7.405 4.884", "N 1.616 -0.924 4.940", "N 3.206 7.384 4.876", "N 4.827 -1.051 4.836", "N 6.431 -3.733 4.877", "N 8.026 -0.927 4.879", "N -0.037 1.868 4.870", "N 1.589 4.652 4.891", "Ga 1.564 0.973 5.502", "Ga 3.190 3.740 5.528", "Sc 4.808 0.916 5.473", "Ga 6.442 3.735 5.523", "Ga 8.064 0.926 5.535", "Ga -0.028 9.255 5.499", "Ga 1.605 6.494 5.529", "Ga 3.235 -1.909 5.509", "Ga 4.823 6.487 5.510", "Ga 6.438 -1.891 5.509", "Ga 8.028 -4.632 5.529", "Ga -0.011 3.713 5.510", "N 1.592 1.045 7.442", "N 3.217 3.735 7.512", "N 4.820 0.912 7.545", "N 6.414 3.707 7.479", "N 8.025 0.911 7.501", "N -0.101 9.212 7.454", "N 1.602 6.511 7.491", "N 3.316 -1.917 7.452", "N 4.841 6.485 7.465", "N 6.447 -1.865 7.470", "N 8.036 -4.638 7.489", "N -0.019 3.727 7.464", "Ga 3.215 1.862 8.114", "Ga 4.846 4.655 8.107", "Ga 6.423 1.858 8.122", "Ga 8.004 4.632 8.119", "Ga -0.025 7.403 8.146", "Sc 1.608 -0.928 8.062", "Ga 3.244 7.393 8.110", "Ga 4.856 -0.951 8.132", "Ga 6.432 -3.709 8.112", "Ga 8.025 -0.933 8.116", "Ga -0.012 1.892 8.115", "Ga 1.573 4.654 8.093", "N 3.208 1.748 10.056", "N 4.920 4.694 10.051", "N 6.410 1.864 10.082", "N 8.044 4.649 10.083", "N -0.021 7.433 10.140", "N 1.608 -0.944 10.144", "N 3.231 7.412 10.068", "N 4.828 -0.955 10.091", "N 6.441 -3.694 10.068", "N 8.002 -0.934 10.073", "N 0.002 1.864 10.077", "N 1.500 4.683 10.029", "Ga 1.596 0.912 10.727", "Sc 3.211 3.715 10.674", "Ga 4.820 0.894 10.713", "Ga 6.453 3.715 10.720", "Ga 7.984 0.906 10.707", "Ga -0.005 9.307 10.742", "Ga 1.620 6.494 10.687", "Ga 3.222 -1.869 10.728", "Ga 4.854 6.513 10.713", "Ga 6.422 -1.864 10.724", "Ga 8.033 -4.622 10.705", "Ga -0.035 3.721 10.712", "N 1.611 0.964 12.681", "N 3.231 3.688 12.747", "N 4.795 0.915 12.687", "N 6.423 3.700 12.685", "N 7.906 0.855 12.652", "N -0.004 9.390 12.703", "N 1.730 6.417 12.629", "N 3.223 -1.868 12.684", "N 4.850 6.486 12.673", "N 6.406 -1.877 12.678", "N 8.026 -4.599 12.662", "N -0.002 3.717 12.676", "Ga 3.214 1.849 13.341", "Ga 4.822 4.642 13.323", "Ga 6.385 1.843 13.335", "Ga 7.998 4.692 13.299", "Sc 0.003 7.381 13.217", "Ga 1.644 -0.882 13.297", "Ga 3.252 7.404 13.311", "Ga 4.821 -0.935 13.319", "Ga 6.425 -3.708 13.319", "Ga 8.002 -0.966 13.309", "Ga -0.001 1.863 13.312", "Ga 1.627 4.608 13.327", "N 3.221 1.867 15.299", "N 4.793 4.660 15.275", "N 6.424 1.858 15.331", "N 7.941 4.714 15.237", "N 0.018 7.322 15.276", "N 1.709 -0.865 15.243", "N 3.215 7.419 15.274", "N 4.839 -0.930 15.281", "N 6.409 -3.693 15.276", "N 8.030 -0.965 15.264", "N 0.001 1.853 15.274", "N 1.607 4.617 15.284"]}, "run_times": ["r²SCAN relaxation of the perfect crystal, in the DFT code (4 atoms): 12 s on 8 vCPUs (AMD EPYC).", "r²SCAN relaxation and single point of the perfect alloy, in the DFT code, 3 runs (144 atoms): 480 to 782 s each on 16 vCPUs (AMD EPYC).", "r²SCAN relaxation and single point of the alloy, slipped on one plane, in the DFT code, 54 runs (144 atoms): 381 to 772 s each on 16 vCPUs (AMD EPYC).", "HSE06 single points on r²SCAN's structures, in the DFT code (144 atoms): 231 s on one H200.", "PBEsol search for the perfect crystal's volume, in the DFT code (4 atoms): 4 s on 8 vCPUs (AMD EPYC).", "PBEsol single points on r²SCAN's structures, in the DFT code, 19 runs (144 atoms): 130 to 190 s each on 16 vCPUs (AMD EPYC)."]}